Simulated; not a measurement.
{"formula": "Tl2HfSe3", "space_group": "P2_1/m", "property": "electronic permittivity and Born charges", "method": {"name": "HSE06 perturbation theory, with the ions held, on the structure from r²SCAN+rVV10", "program": "dft", "known_error": "In our tests of HSE06 on 19 crystals without moments, the electronic permittivity was typically 2% from the measured one, and at worst 35% too low."}, "notes": ["The indices and the reflectance, at normal incidence, hold well below the gap and above the vibrations, and the polarisability is by Clausius and Mossotti's relation. A single permittivity is a mean over directions, and the single index and the reflectance follow from the mean electronic permittivity. The principal indices are listed lowest first, and the birefringence is their spread.", "Tensors have x along a and y in the plane of a and b, and a Born tensor is that of the atom at its site's listed position, with a row for each direction of the field. An element's sites are numbered in the structure's order.", "The structure's stability wasn't tested in HSE06.", "The values leave out spin–orbit coupling.", "The remaining notes are on the crystal's structure and ground state.", "Without spin–orbit coupling, a narrow gap in r²SCAN+rVV10 of a compound of Sb, Te, Hg or Tl can be too wide as well as too narrow.", "With spin–orbit coupling a gap in r²SCAN+rVV10 is usually too narrow, so it needn't be nearer the real one than the gap without."], "caution": "Some of these results are doubtful; see the notes after them.", "values": {"electronic_permittivity": 8.88, "refractive_index": 2.98, "principal_refractive_indices": [2.915, 2.994, 3.028], "birefringence": 0.113, "reflectance_below_the_gap": 0.247, "electronic_polarisability_Å3_per_formula_unit": 28.8, "electronic_permittivity_tensor": [[9.04, 0, -0.26], [0, 8.96, 0], [-0.26, 0, 8.62]], "born_charges_e": [{"site": "Tl1", "mean": 2.27, "tensor": [[3.6, 0, -0.64], [0, 1.63, 0], [-0.5, 0, 1.59]]}, {"site": "Tl2", "mean": 2.04, "tensor": [[1.78, 0, -0.09], [0, 1.55, 0], [-0.19, 0, 2.79]]}, {"site": "Hf", "mean": 4.79, "tensor": [[3.56, 0, 0.86], [0, 6.53, 0], [0.81, 0, 4.28]]}, {"site": "Se1", "mean": -3.02, "tensor": [[-3.68, 0, -0.3], [0, -2.23, 0], [-0.58, 0, -3.15]]}, {"site": "Se2", "mean": -3.04, "tensor": [[-2.64, 0, 0.29], [0, -3.93, 0], [0.73, 0, -2.53]]}, {"site": "Se3", "mean": -3.05, "tensor": [[-2.61, 0, -0.12], [0, -3.54, 0], [-0.27, 0, -2.99]]}]}, "structure": {"cell": {"a": 8.146, "b": 3.882, "c": 10.623, "beta": 97.39}, "sites": [["Tl", "2e", 0.0639, 0.25, 0.1587], ["Tl", "2e", 0.7504, 0.25, 0.5038], ["Hf", "2e", 0.4101, 0.25, 0.8345], ["Se", "2e", 0.1307, 0.25, 0.69], ["Se", "2e", 0.4526, 0.25, 0.2891], ["Se", "2e", 0.6913, 0.25, 0.0139]], "relaxed_in": "r²SCAN+rVV10", "starting_structure": "a measured one from the Crystallography Open Database"}, "ground_state": {"method": "r²SCAN+rVV10", "program": "dft", "energy_above_hull_meV_per_atom": 0, "magnetic_order": "none"}, "notes_on_the_results": {"notes": ["Those differ slightly, which adds to the error of any difference between the runs, and can by itself fail a check.", "The field's first k-mesh was too coarse, so HSE06's response is from a finer one.", "Where the gap without exact exchange is narrow or closed, as it is here, HSE06's electronic permittivity can be far off."]}, "run_times": {"this_property": ["HSE06 single point (12 atoms, 24 k-points): 36 s on 16 vCPUs (Intel Xeon).", "HSE06 DFPT permittivity and Born charges with their ground state (12 atoms, 24 k-points): 13 min on 32 vCPUs (Intel Xeon).", "r²SCAN DFPT permittivity and Born charges with their ground state (12 atoms, 24 k-points): 2.3 min on 16 vCPUs (Intel Xeon).", "r²SCAN DFPT permittivity and Born charges with their ground state (12 atoms, 120 k-points, further k-points of its own for the field's response): 9 s on one H100 GPU.", "HSE06 DFPT permittivity and Born charges with their ground state (12 atoms, 108 k-points, further k-points of its own for the field's response): 9.8 min on 32 vCPUs (Intel Xeon).", "Together these used 13 vCPU-hours and 9 s of an H100."]}}